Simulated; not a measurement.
{"formula": "La6TeSe2S3", "space_group": "C2/m", "property": "relaxed structure and formation energy", "method": {"name": "r²SCAN+rVV10", "program": "dft"}, "notes": ["A learned potential took the relaxation's first steps, and DFT finished it. No distortion of lower symmetry was looked for, except any that an order of spins or orbitals brings, so the crystal may be unstable against one.", "The values with spin–orbit coupling rest on a further run, with no atom moved. All the others leave it out.", "The hull is built from a list of measured and predicted phases of these elements, in the same method. Most of those were relaxed by a learned potential and then loosely by DFT, which in a few left the potential's cell as it was.", "The states at the Fermi level are averaged over about 0.1 eV.", "A label such as La1 counts that element's sites, in the structure's order.", "Our list of phases has no other structure of this formula, so none was compared."], "structure": {"cell": {"a": 18.684, "b": 4.249, "c": 8.595, "beta": 104.08}, "sites": [["La", "4i", 0.1622, 0, 0.5932], ["La", "4i", 0.1758, 0, 0.0744], ["La", "4i", 0.4967, 0, 0.2741], ["Te", "2a", 0, 0, 0], ["Se", "4i", 0.3321, 0, 0.6662], ["S", "2c", 0, 0, 0.5], ["S", "4i", 0.3354, 0, 0.169]], "relaxed_in": "r²SCAN+rVV10", "before_relaxation": {"source": "a calculated one from the Alexandria database", "space_group": "C2/m", "cell": {"a": 18.739, "b": 4.257, "c": 8.632, "beta": 104.09}, "sites": [["La", "4i", 0.1623, 0, 0.5934], ["La", "4i", 0.1758, 0, 0.0737], ["La", "4i", 0.4963, 0, 0.2742], ["Te", "2a", 0, 0, 0], ["Se", "4i", 0.3324, 0, 0.6665], ["S", "2c", 0, 0, 0.5], ["S", "4i", 0.3353, 0, 0.1692]]}}, "values": {"formation_energy_eV_per_atom": -2.286, "energy_above_hull_meV_per_atom": 14, "cohesive_energy_eV_per_atom": 5.83, "band_gap_eV": 0.0, "states_at_fermi_level_per_eV_per_atom": 0.44, "unenhanced_sommerfeld_coefficient_mJ_per_K2_per_mol_of_atoms": 1.03, "density_g_per_cm3": 6.1, "volume_Å3_per_atom": 27.58, "magnetic_order": "none", "formation_energy_with_spin_orbit_eV_per_atom": -2.285, "band_gap_with_spin_orbit_eV": 0.0, "states_at_fermi_level_with_spin_orbit_per_eV_per_atom": 0.44, "dimensions_of_bonding": 3, "is_polar": false, "nearest_neighbours_Å": {"La–S": 2.87, "La–Se": 3.08, "La–Te": 3.18}, "neighbours": {"La1": "3 S at 2.94 Å, 3 Se (1 at 3.08 and 2 at 3.10 Å) and 9 La at 4.04 to 4.25 Å [LaS₃Se₃ octahedron, angles 86 to 92°]", "La2": "3 S (1 at 2.89 and 2 at 2.95 Å), 2 Se at 3.11 Å, 1 Te at 3.19 Å and 2 La at 3.94 Å [LaS₃Se₂Te octahedron, angles 85 to 95°]", "La3": "3 S (2 at 2.87 and 1 at 2.93 Å), 1 Se at 3.11 Å, 2 Te at 3.18 Å and 3 La (1 at 3.86 and 2 at 4.04 Å) [LaS₃SeTe₂ octahedron, angles 84 to 96°]", "Te": "6 La (4 at 3.18 and 2 at 3.19 Å)", "Se": "6 La (1 at 3.08, 2 at 3.10 and 3 at 3.11 Å)", "S1": "6 La (4 at 2.87 and 2 at 2.94 Å)", "S2": "6 La at 2.89 to 2.95 Å"}, "lowest_mixture_of_other_formulas": [{"formula": "La2SeS", "space_group": "R-3m", "share_of_atoms": 0.667, "formation_energy_eV_per_atom": -2.372, "structure_is_from": "Alexandria"}, {"formula": "LaS", "space_group": "Fm-3m", "share_of_atoms": 0.167, "formation_energy_eV_per_atom": -2.466, "structure_is_from": "the Materials Project"}, {"formula": "LaTe", "space_group": "Fm-3m", "share_of_atoms": 0.167, "formation_energy_eV_per_atom": -1.842, "structure_is_from": "the Materials Project"}], "energy_above_that_mixture_meV_per_atom": 14}, "notes_on_the_results": {"notes": ["Through its 3 Se and 3 S, La1 shares edges with 12 La, and corners with 6 La (La–S/Se–La 177 to 180°). Through its 1 Te, 2 Se and 3 S, La2 shares edges with 12 La, and corners with 6 La (La–S/Se/Te–La 177 to 180°). Through its 2 Te, 1 Se and 3 S, La3 shares edges with 12 La, and corners with 6 La (La–S/Se/Te–La 178 to 180°).", "The formation energy is relative to double hcp La, trigonal Te, trigonal Se and orthorhombic S₈.", "No lower state came from starting with parallel spins."], "on_the_method": {"known_error": "On compounds with a large volume per atom in our tests, it missed measured formation enthalpies by 0.06 eV per atom and volumes by 1.7% on average. Its competing phases and elements may have used any of our builds. Put on one zero, their energies agreed within 0.13 meV per atom in nine of ten, but about one magnetic run in fifty ended in another state."}}, "run_times": {"relaxation_and_ground_state": ["The learned potential PET-MAD, first guess at the structure, which DFT may not use (12 atoms): 12 s on 4 vCPUs (AMD EPYC).", "r²SCAN+rVV10 single point (12 atoms, 36 k-points, spin-polarised): 24 s on 4 vCPUs (AMD EPYC).", "r²SCAN+rVV10 single point, 4 runs (12 atoms): from 7 s (108 k-points, light settings) to 13 s (108 k-points, spin-polarised, light settings) on 16 vCPUs (AMD EPYC), summing to 46 s.", "r²SCAN+rVV10 relaxation (12 atoms, 135 k-points, 5 steps): 15 s on 16 vCPUs (AMD EPYC).", "r²SCAN+rVV10 single point with band energies (12 atoms, 135 k-points, bands at 204 k-points): 21 s on 16 vCPUs (AMD EPYC).", "r²SCAN+rVV10 single point with density of states (12 atoms, 80 k-points, 640-point k-mesh for the density of states): 22 s on 16 vCPUs (AMD EPYC).", "r²SCAN+rVV10+SOC single point with density of states (12 atoms, 80 k-points, 640-point k-mesh for the density of states): 66 s on 16 vCPUs (AMD EPYC).", "Together these used 48 vCPU-minutes."]}}